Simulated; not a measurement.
{"formula": "Sr2PdPt2", "space_group": "Immm", "property": "electron–phonon coupling and superconductivity", "method": {"name": "Harmonic phonons and their coupling to the electrons by linear response in PBEsol, with spin–orbit coupling, and then the isotropic Eliashberg equations, with an assumed μ* of 0.13, the conventional value (arXiv:cond-mat/9604124), which we take at the phonons' root mean square energy", "program": "dft", "known_error": "In our tests on 11 heavy superconductors it gave 0.4 to 3.4 times the measured transition temperatures, and typically 0.8 times."}, "notes": ["The mesh of phonons stands for a supercell 13 Å wide. The electrons' smearing of 0.4 eV, with which the phonons were calculated, can hide a weak charge-density wave. For the sums over the Fermi surface, the phonons and their coupling were interpolated onto a much denser mesh.", "With an eighth of the points on the mesh for the Fermi surface, λ comes out within 1%. The full mesh's density of states is within 3% of the converged one. The phonons' own mesh wasn't refined. At q = (0, 0.5, 0.5) and q = (0.5, 0, 0.5) in the reciprocal axes of the cell that is given, where a distortion would double the primitive cell, the phonons are merely interpolated, so an instability there could be missed.", "A transition temperature of zero means that none was found down to 0.1 K.", "It's in PBEsol since we don't run r²SCAN's linear response with spin–orbit coupling."], "caution": "Some of these results are doubtful; see the notes after them.", "values": {"electron_phonon_coupling_lambda": 0.21, "lambda_by_the_element_that_moves": {"Sr": 0.06, "Pd": 0.04, "Pt": 0.11}, "three_lowest_branches_share_of_lambda_percent": 36, "most_strongly_coupled_share_of_the_zone_that_gives_half_of_lambda_percent": 33, "superconducting_temperature_K": 0.0, "superconducting_temperature_at_other_mu_star_K": {"0.10": 0, "0.16": 0}, "superconducting_temperature_anisotropic_K": 0.0, "sommerfeld_coefficient_with_phonon_enhancement_mJ_per_K2_per_mol_of_formula_units": 5.4, "states_of_both_spins_at_fermi_level_per_eV_per_atom": 0.38, "plasma_energy_eV": 3.1, "root_mean_square_fermi_speed_1e6_m_per_s": 0.48, "coupling_weighted_logarithmic_mean_phonon_energy_meV": 11, "coupling_weighted_root_mean_square_phonon_energy_meV": 13, "lambda_times_mean_square_phonon_energy_meV2": 34, "phonon_energy_below_which_half_of_lambda_lies_meV": 11, "highest_phonon_energy_meV": 25}, "structure": {"cell": {"a": 4.636, "b": 5.494, "c": 9.086}, "sites": [["Sr", "4i", 0, 0, 0.3047], ["Pd", "2b", 0, 0.5, 0.5], ["Pt", "4g", 0, 0.2552, 0]], "relaxed_in": "r²SCAN", "starting_structure": "a calculated one from the Alexandria database"}, "ground_state": {"method": "r²SCAN", "program": "dft", "energy_above_hull_meV_per_atom": 15, "magnetic_order": "none"}, "notes_on_the_results": {"notes": ["The values aren't for the structure given, but for the one to which it relaxes again in PBEsol without spin–orbit coupling, where its volume is 2.7% smaller.", "The density of states is averaged over much less than 0.1 eV, and a mean over that range differs from it."]}, "run_times": {"this_property": ["PBEsol single point, 2 runs (5 atoms): 5 s (75 k-points) and 17 s (784 k-points) on 4 vCPUs (Intel Xeon).", "PBEsol relaxation (5 atoms, 320 k-points, 5 steps): 16 s on 4 vCPUs (Intel Xeon).", "PBEsol+SOC DFPT electron–phonon coupling with its ground state, Boltzmann resistivity and Eliashberg equations (5 atoms, 432 k-points, 16-point q-mesh, 8,192-point fine k- and q-mesh): 3.3 h on 60 vCPUs (Intel Xeon).", "Together these used 197 vCPU-hours."]}}